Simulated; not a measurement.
{"formula": "La2CP", "space_group": "P1", "property": "surface energy and work function", "of": {"face": "(0 1 0)", "terminations": ["2 La, with CP at 0.50 Å beneath it as cut", "P, with La at 0.72 Å beneath it as cut"]}, "method": {"name": "r²SCAN on a slab", "program": "dft", "known_error": "In our r²SCAN tests, work functions were 0.2 eV too low on average and up to 0.7 (37 faces of 16 crystals), and five elements' mean surface energies within 21% of measurement; compounds' are untested."}, "notes": ["The surface stress is rough: in our test on one face of a metal, it went from 0.8 to 1.9 N/m with the mesh and the thickness.", "The slab's two sides differ, so its energy and stress are their means, and any pair of numbers is in the order of the terminations.", "The slab is bare and stoichiometric. A learned potential (PET-OMat) chose its cut and starting positions, from which r²SCAN relaxed it, with its middle held. A reconstruction may have been missed, and no other thickness was tried."], "structure": {"cell": {"a": 8.904, "b": 8.953, "c": 9.119, "alpha": 90.45, "beta": 90.08, "gamma": 90.12}, "sites": [["La", "1a", 0, 0, 0], ["La", "1a", -0.0015, 0.8946, 0.5736], ["La", "1a", 0.1202, 0.2549, 0.3556], ["La", "1a", 0.1241, 0.6431, 0.2377], ["La", "1a", 0.2152, 0.2565, 0.7226], ["La", "1a", 0.2327, 0.632, 0.8227], ["La", "1a", 0.3609, 0.8892, 0.4821], ["La", "1a", 0.3678, 0.9911, 0.1188], ["La", "1a", 0.4609, 0.5245, 0.4767], ["La", "1a", 0.4922, 0.4099, 0.1062], ["La", "1a", 0.6023, 0.7616, 0.8584], ["La", "1a", 0.6406, 0.1417, 0.7161], ["La", "1a", 0.7242, 0.7685, 0.231], ["La", "1a", 0.7514, 0.1402, 0.3472], ["La", "1a", 0.8679, 0.3784, 0.968], ["La", "1a", 0.8832, 0.5085, 0.5957], ["C", "1a", 0.123, 0.9496, 0.2659], ["C", "1a", 0.1607, 0.6479, 0.5383], ["C", "1a", 0.1684, 0.4954, 0.5107], ["C", "1a", 0.4244, 0.6778, 0.238], ["C", "1a", 0.4448, 0.7043, 0.0919], ["C", "1a", 0.9214, 0.2383, 0.73], ["C", "1a", 0.9239, 0.1931, 0.5861], ["C", "1a", 0.9738, 0.9196, 0.2831], ["P", "1a", 0.1823, 0.3221, 0.0422], ["P", "1a", 0.2981, 0.953, 0.7958], ["P", "1a", 0.4391, 0.2007, 0.4164], ["P", "1a", 0.5392, 0.4453, 0.7849], ["P", "1a", 0.6782, 0.08, 0.0327], ["P", "1a", 0.6774, 0.8325, 0.5467], ["P", "1a", 0.8011, 0.4571, 0.2844], ["P", "1a", 0.9245, 0.6977, 0.9096]], "relaxed_in": "r²SCAN", "starting_structure": "a calculated one from the Materials Project", "slab": {"atoms": 64, "thickness_A": 17.9, "surface_cell": {"a": 8.9, "b": 9.12, "gamma": 89.9}}}, "values": {"mean_surface_energy_J_per_m2": 0.9, "work_function_eV": [2.32, 2.96], "mean_tensile_surface_stress_averaged_over_directions_N_per_m": 0.7, "outer_atoms_move_out_from_slab_middle_A": [{"La": -0.1}, {"P": -0.45}]}, "ground_state": {"method": "r²SCAN", "program": "dft", "energy_above_hull_meV_per_atom": 8, "magnetic_order": "none"}, "notes_on_the_results": {"notes": ["The cut breaks 14.8 La–P (2.90 to 3.56 Å), 12.3 La–La (3.49 to 4.00 Å) and 4.9 La–C (2.76 to 3.34 Å) bonds per nm², for the two new faces together.", "Another cut of this face gives 0.9 J/m², as the mean of its two sides."]}, "run_times": {"this_property": ["The learned potential PET-OMat, first guess at the structure, which DFT may not use (32 atoms): 11 s on 4 vCPUs (Intel Xeon).", "The learned potential PET-OMat, screening and relaxations of candidate slabs, 4 runs: from 60 s (at most 112 atoms, 1 face) to 6.2 min (at most 200 atoms, 3 faces) on 16 vCPUs, summing to 14 min.", "r²SCAN relaxation in a fixed cell, 6 runs (64 atoms, cell with vacuum): from 7.0 min (20 k-points, 9 steps) to 12 min (25 k-points, 9 steps) on 16 vCPUs (Intel Xeon), summing to 59 min.", "r²SCAN single point, 9 runs: from 6.1 min (32 atoms, 336 k-points) to 12 min (64 atoms, 49 k-points, cell with vacuum) on 16 vCPUs (Intel Xeon), summing to 71 min.", "Together these used 38 vCPU-hours.", "These runs were for 6 cuts of its faces together."]}}